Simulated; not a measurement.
{"formula": "YAuAl", "space_group": "Pnma", "property": "surface energy and work function", "of": {"face": "(1 0 1)", "termination": "Y2Au, with Al at 0.23 Å beneath it as cut"}, "method": {"name": "r²SCAN on a slab", "program": "dft", "known_error": "In our r²SCAN tests, work functions were 0.2 eV too low on average and up to 0.7 (37 faces of 16 crystals), and five elements' mean surface energies within 21% of measurement; compounds' are untested."}, "notes": ["The surface stress is rough: in our test on one face of a metal, it went from 0.8 to 1.9 N/m with the mesh and the thickness.", "The cut breaks 12.7 Y–Al (3.22 to 3.32 Å), 12.7 Y–Au (3.04 to 3.19 Å), 4.2 Au–Al (2.67 Å) and 4.2 Y–Y (3.68 Å) bonds per nm², for the two new faces together.", "The slab is bare and stoichiometric. A learned potential (PET-OMat) chose its cut and starting positions, from which r²SCAN relaxed it. A reconstruction may have been missed, and no other thickness was tried.", "The values leave out spin–orbit coupling."], "caution": "The crystal's structure or ground state is in some doubt; see the notes after the results.", "structure": {"cell": {"a": 7.2, "b": 4.458, "c": 7.755}, "sites": [["Y", "4c", 0.0071, 0.25, 0.2005], ["Au", "4c", 0.2884, 0.25, 0.9078], ["Al", "4c", 0.1769, 0.25, 0.5798]], "relaxed_in": "r²SCAN", "starting_structure": "a calculated one from the Materials Project", "slab": {"atoms": 24, "thickness_A": 10.6, "surface_cell": {"a": 4.46, "b": 10.58, "gamma": 90.0}}}, "values": {"surface_energy_J_per_m2": 1.17, "work_function_eV": 3.17, "tensile_surface_stress_averaged_over_directions_N_per_m": 0.3, "outer_atoms_move_out_from_slab_middle_A": {"Y": -0.09, "Au": -0.33}}, "ground_state": {"method": "r²SCAN", "program": "dft", "energy_above_hull_meV_per_atom": 0, "magnetic_order": "none"}, "notes_on_the_results": {"notes": ["The remaining notes are on the crystal's structure and ground state.", "Learned potentials relaxed some other structures of this formula and put them higher, and DFT didn't calculate them, so one may still be lower."]}, "run_times": {"this_property": ["The learned potential PET-OMat, first guess at the structure, which DFT may not use (12 atoms): 12 s on 4 vCPUs (AMD EPYC).", "The learned potential PET-OMat, screening and relaxations of candidate slabs, 3 runs (at most 112 atoms): from 33 s (1 face) to 2.6 min (14 faces) on 16 vCPUs (Intel Xeon), summing to 3.7 min.", "r²SCAN relaxation in a fixed cell, 4 runs (24 atoms, cell with vacuum): from 21 s (45 k-points, 5 steps) to 44 s (45 k-points, 6 steps) on 16 vCPUs (AMD EPYC), summing to 1.9 min.", "r²SCAN single point, 7 runs: from 15 s (12 atoms, 936 k-points) to 48 s (24 atoms, 104 k-points, cell with vacuum) on 16 vCPUs (AMD EPYC), summing to 3.4 min.", "Together these used 2.4 vCPU-hours.", "These runs were for 4 cuts of its faces together."]}}